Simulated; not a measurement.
{"formula": "Cr5O2(PO4)2", "space_group": "P-1", "property": "refractive index and optical absorption", "method": {"name": "r²SCAN+U by independent particles, moved to HSE06's gap, without excitons, local fields, phonons or spin–orbit coupling", "program": "dft", "known_error": "We have no test on magnets, and in our tests on 54 other crystals with direct gaps over 1.2 eV, it missed the refractive index measured below the gap by 3% on average."}, "notes": ["In a magnet one shift for all transitions is crude, and those within an ion's own shell, which colour many such crystals, are missing.", "The onsets share the error of HSE06's gap. In our tests on 44 magnetic insulators of 3d metals, HSE06 missed the measured gap, mostly an edge of absorption, by 0.7 eV on average, and was usually too wide.", "The remaining notes are on the crystal's structure and ground state.", "In our tests on oxides, the gap in r²SCAN with a U missed measured ones by 0.5 eV on average, and was about as often too wide as too narrow.", "r²SCAN+U can choose the wrong magnetic order, or give one to a crystal that really has none."], "structure": {"cell": {"a": 5.259, "b": 5.38, "c": 7.866, "alpha": 96.45, "beta": 90.85, "gamma": 109.64}, "sites": [["Cr", "1a", 0, 0, 0], ["Cr", "2i", 0.1158, 0.2546, 0.6316], ["Cr", "2i", 0.2885, 0.6343, 0.0418], ["P", "2i", 0.4468, 0.158, 0.2896], ["O", "2i", 0.0515, 0.3246, 0.8783], ["O", "2i", 0.1872, 0.1048, 0.3909], ["O", "2i", 0.3173, 0.6323, 0.6106], ["O", "2i", 0.3737, 0.2531, 0.1168], ["O", "2i", 0.4926, 0.0991, 0.7625]], "relaxed_in": "r²SCAN+U (U = 1 eV on Cr)", "starting_structure": "a calculated one from the Open Quantum Materials Database"}, "values": {"refractive_index_at_long_wavelengths": 1.84, "electronic_permittivity": 3.37, "refractive_index_at_589_nm": 1.87, "refractive_index_at_589_nm_by_polarisation": {"at 33° from c": 1.85, "at 42° from a": 1.86, "at 12° from b": 1.91}, "birefringence_at_long_wavelengths": 0.052, "birefringence_at_589_nm": 0.061, "abbe_number": 30, "onset_of_direct_absorption_at_1_per_μm_eV": 3.74, "onset_above_band_gap_eV": 0.09, "onset_of_direct_absorption_at_10_per_μm_eV": 4.8, "direct_absorption_at_589_nm_per_μm": 0, "efficiency_of_an_ideal_solar_cell_0.5_μm_thick_by_direct_absorption_percent": 0.3}, "ground_state": {"method": "r²SCAN+U", "program": "dft", "energy_above_hull_meV_per_atom": 103, "magnetic_order": "antiferromagnetic"}, "notes_on_the_results": {"notes": ["Every transition is moved up by 1.49 eV, which makes the least direct gap 3.71 eV, as in HSE06. The band gap in HSE06 is 3.65 eV, and without phonons nothing is absorbed between the two.", "The transition across r²SCAN+U's least direct gap is forbidden or nearly so: its Kane energy 2|p|²/m is under 0.01 eV. No transition at that point up to 3.0 eV higher has a mean Kane energy of 1 eV.", "Some polarisation reaches 1 per μm at 3.71 eV, and at 4.09 eV all of them do, a spread of 0.38 eV. The first polarisation lies at 29° from b and the last at 43° from c, 87° apart. In between, the strongest absorption falls back to 0.00 per μm, at 3.94 eV.", "Up to 11 eV, the mean ε₂, smoothed by 0.1 eV, has peaks of 0.52 at 4.2 eV, 1.6 at 5.3 eV and 3.5 at 9.7 eV."]}, "run_times": {"this_property": ["HSE06 single point with band energies (34 atoms, 24 k-points, bands at 7 k-points, spin-polarised): 85 s on 16 vCPUs (AMD EPYC).", "r²SCAN+U single point with independent-particle optics (34 atoms, 96 k-points, 284 bands, k·p interpolation between the k-points, spin-polarised): 3.5 min on 16 vCPUs (AMD EPYC).", "r²SCAN+U single point with independent-particle optics (34 atoms, 96 k-points, 1 k-point for the optics, 97 empty bands, spin-polarised): 2.6 min on 16 vCPUs (AMD EPYC).", "Together these used 2.0 vCPU-hours."]}}